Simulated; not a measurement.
{"formula": "Fe2TeO6", "space_group": "P4_2/mnm", "property": "surface energy and band edges", "of": {"face": "(1 0 0)", "termination": "3 O, with Fe2Te at 0.91 Å beneath it as cut"}, "method": {"name": "r²SCAN+U (U = 2.5 eV on Fe) on a slab, with HSE06 for the band edges that are marked so", "program": "dft", "known_error": "Magnets with a gap are untested, and on ten faces of other crystals ionisation energies were on average 0.8 eV too low in r²SCAN and 0.4 eV off in HSE06, and up to 1.7 and 1.1 too low. No slab in those tests had a U."}, "notes": ["The slab was started in the crystal's magnetic order, and no other was tried at the face.", "The band edges are the crystal's own, and leave out the face's states in the gap.", "The moments are sizes, for each element's outermost atoms, however deep those lie. Each is within a sphere whose radius is about 0.4 of its atom's shortest bond, so a change in that bond at the face changes the value by that alone.", "The cut breaks 9.5 Fe–O (2.01 Å) and 4.7 Te–O (1.93 Å) bonds per nm², for the two new faces together.", "With a U, the d or f electrons at a face may have several states, and no other was sought.", "The slab is bare and stoichiometric. A learned potential (PET-OMat) chose its cut and starting positions, from which r²SCAN+U relaxed it, with its middle held. A reconstruction may have been missed.", "The values leave out spin–orbit coupling.", "The remaining notes are on the crystal's structure and ground state.", "In our tests on oxides, the gap in r²SCAN with a U missed measured ones by 0.5 eV on average, and was about as often too wide as too narrow.", "r²SCAN+U can choose the wrong magnetic order, or give one to a crystal that really has none."], "structure": {"cell": {"a": 4.618, "c": 9.126}, "sites": [["Fe", "4e", 0, 0, 0.3348], ["Te", "2a", 0, 0, 0], ["O", "4f", 0.2961, 0.2961, 0], ["O", "8j", 0.3077, 0.3077, 0.3396]], "relaxed_in": "r²SCAN+U (U = 2.5 eV on Fe)", "starting_structure": "a measured one from the Crystallography Open Database", "slab": {"atoms": 90, "thickness_A": 23.1, "surface_cell": {"a": 4.62, "b": 9.13, "gamma": 90.0}}}, "values": {"surface_energy_J_per_m2": 1.23, "ionisation_energy_eV": 8.29, "electron_affinity_eV": 6.04, "ionisation_energy_hse06_eV": 9.18, "electron_affinity_hse06_eV": 5.87, "gap_at_face_eV": 1.93, "filled_surface_states_above_valence_top_eV": 0.32, "tensile_surface_stress_averaged_over_directions_N_per_m": 1.1, "outer_atoms_move_out_from_slab_middle_A": {"O": 0.09}, "moment_within_spheres_of_topmost_atoms_μB": {"Fe": 3.72}, "their_moment_within_spheres_in_the_crystal_μB": {"Fe": 4.02}}, "ground_state": {"method": "r²SCAN+U", "program": "dft", "energy_above_hull_meV_per_atom": 0, "magnetic_order": "antiferromagnetic"}, "run_times": {"this_property": ["The learned potential PET-OMat, first guess at the structure, which DFT may not use (18 atoms): 15 s on 4 vCPUs (AMD EPYC).", "The learned potential PET-OMat, screening and relaxations of candidate slabs, 4 runs: from 51 s (at most 96 atoms, 1 face) to 4.7 min (at most 96 atoms, 11 faces) on 16 vCPUs, summing to 9.1 min.", "r²SCAN+U relaxation in a fixed cell, 6 runs (spin-polarised, cell with vacuum): from 23 s (36 atoms, 16 k-points, 4 steps) to 2.7 min (90 atoms, 8 k-points, 5 steps) on 16 vCPUs (AMD EPYC), summing to 9.1 min.", "r²SCAN+U single point, 8 runs (spin-polarised, cell with vacuum): from 27 s (54 atoms, 6 k-points) to 2.6 min (108 atoms, 12 k-points) on 16 vCPUs (AMD EPYC), summing to 10 min.", "r²SCAN+U single point, 4 runs (spin-polarised): from 16 s (18 atoms, 75 k-points) to 29 s (18 atoms, 90 k-points) on 4 vCPUs (AMD EPYC), summing to 90 s.", "r²SCAN+U single point with band energies, 3 runs (spin-polarised, cell with vacuum): from 73 s (54 atoms, 25 k-points, bands at 24 k-points) to 5.7 min (90 atoms, 15 k-points, bands at 22 k-points) on 16 vCPUs (AMD EPYC), summing to 12 min.", "r²SCAN+U single point with band energies (18 atoms, 75 k-points, bands at 1 k-point, spin-polarised): 17 s on 4 vCPUs (AMD EPYC).", "HSE06 single point with band energies (18 atoms, 75 k-points, bands at 5 k-points, spin-polarised): 83 s on 16 vCPUs (AMD EPYC).", "HSE06 single point, unfinished (72 atoms, 4 k-points, spin-polarised, cell with vacuum): 5.0 h on 16 vCPUs (AMD EPYC).", "HSE06 single point, 2 runs (spin-polarised, cell with vacuum): 15 min (36 atoms, 9 k-points) and 40 min (54 atoms, 6 k-points) on 16 vCPUs (AMD EPYC).", "Together these used 106 vCPU-hours.", "These runs were for 3 cuts of its faces together."]}}